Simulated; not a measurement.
{"formula": "Ir3Zn2Ga", "space_group": "Cmmm", "property": "plasma frequency and Fermi velocity", "method": {"name": "r²SCAN", "program": "The DFT code and BoltzTraP2 26.3.1", "known_error": "In our tests on 28 metals, its plasma frequencies missed the measured ones by 13% in the median and were mostly too high, most of all in the magnets Fe and FeSn, at 1.7 and 2.6 times the measured."}, "notes": ["BoltzTraP2 interpolated the bands from 4048 irreducible k-points. The sums over the Fermi surface are at 300 K, without spin–orbit coupling. The plasma frequency is Drude's, unscreened. All electrons are taken to have one mean free path λ, which isn't calculated. Correlations that make electrons heavier are left out."], "values": {"plasma_frequency_eV": 7.03, "rms_fermi_velocity_1e5_m_per_s": 9.69, "resistivity_times_mean_free_path_1e-16_ohm_m2": 9.83, "lowest_plasma_frequency_eV": 6.96, "highest_plasma_frequency_eV": 7.17, "resistivity_times_mean_free_path_along_best_axis_1e-16_ohm_m2": 9.4, "resistivity_times_mean_free_path_along_worst_axis_1e-16_ohm_m2": 10.1}, "structure": {"cell": {"a": 4.252, "b": 12.759, "c": 6.013}, "sites": [["Ir", "4k", 0, 0, 0.2502], ["Ir", "8n", 0, 0.3319, 0.2537], ["Zn", "2b", 0.5, 0, 0], ["Zn", "2c", 0.5, 0, 0.5], ["Zn", "4i", 0, 0.1668, 0], ["Ga", "4j", 0, 0.1638, 0.5]], "relaxed_in": "r²SCAN", "starting_structure": "a calculated one from the Alexandria database"}, "ground_state": {"method": "r²SCAN", "program": "dft", "energy_above_hull_meV_per_atom": 16, "magnetic_order": "none"}, "notes_on_the_results": {"notes": ["The plasma frequency is 7.17 eV along a, 6.96 along b and 6.96 along c, with a root mean square of 7.03. On their own k-mesh, these sums have 0.27 states per eV and atom at the Fermi level.", "The resistivity times λ is 9.40 × 10⁻¹⁶ Ω m² along a, 10.0 along b and 10.1 along c, with a harmonic mean of 9.83."]}, "run_times": {"this_property": ["r²SCAN single point with band energies, 13 runs (12 atoms, 270 k-points): from 12 s (bands at 88 k-points) to 48 s (bands at 1,012 k-points) on 16 vCPUs, summing to 4.9 min.", "BoltzTraP2, band interpolation and Boltzmann transport, 4 runs (12 atoms, 8 bands): from 10 s (88 irreducible k-points) to 20 s (1,463 irreducible k-points) on 4 vCPUs (AMD EPYC), summing to 54 s.", "BoltzTraP2, band interpolation and Boltzmann transport (12 atoms, 8 bands, 4,048 irreducible k-points): 63 s on 32 vCPUs (Intel Xeon).", "Together these used 1.9 vCPU-hours."]}}